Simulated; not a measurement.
{"property": "XPS core-level shifts at a defect", "host": "α-quartz SiO₂", "formula": "SiO2", "space_group": "P3_221", "defect": "N on a site of O next to an interstitial F", "symbol": "N_O–F_i(0)", "charge": 0, "series": ["Core-level shifts of N in α-quartz SiO₂", "Core-level shifts of F in α-quartz SiO₂", "Core-level shifts of the host's atoms around a guest on a site of O next to an interstitial F in α-quartz SiO₂"], "method": "Every value is calculated by DFT, and not measured, in the plane-wave PAW program VASP 6.6.1. The cell has 144 sites, on a lattice from r²SCAN in our DFT code, with one mean-value k-point, a cutoff of 410 eV and the PAW files F, N, O and Si_GW. The start is the lowest state of this charge in an earlier search of many sites, shapes and spins, in r²SCAN and HSE06. Its relaxation is in the meta-GGA r²SCAN, as a closed shell. That state's bonds, charges and core levels are used to choose at most three atoms, within 5.5 Å of the defect. On that structure, r²SCAN, the screened hybrid HSE06 and the GGA PBEsol give each one's binding energy as the difference of two total energies (ΔSCF), without and with a whole core hole. Its electron leaves the cell, the valence electrons relax, and the atoms and the other core electrons are held. The hole has no spin, and there is no spin–orbit coupling. Such an energy holds a constant of the PAW file, so only its shift is given, from a reference in the same supercell. Our own code aligns each cell with the perfect one by its far atoms' core levels, and takes out the potential of a charged defect's images, as Kumagai and Oba's point charges (Phys. Rev. B 89, 195205) in the crystal's calculated static permittivity. Bader charges are from critic2, with the smooth valence density summed in the whole density's basins, so they can differ from all-electron ones. The warm-ups start from neutral atoms' density, which in a charged cell draws a harmless warning from VASP's mixer (BRMIX).", "definitions": "A positive shift is to a higher binding energy. It's that between two peaks of one sample, with one Fermi level, in the limit of few defects. A defect that moves the Fermi level also moves all the peaks together, which isn't counted. A charged defect's own potential is counted, with no screening by free carriers or by a nearby defect of the other sign. The initial-state part is from the Kohn–Sham core level in the ground state, and the screening part is the rest, which is negative where the electrons screen the hole better than at the reference. The final state is the one that an SCF with a closed shell reached, and there are no satellites, widths or intensities. Few atoms lie beside a dilute defect, so a shift doesn't show that its peak could be seen. A small v is a vacancy.", "lab_check": "This method missed its lab check, whose mark was a mean miss of 25%. On 36 shifts of a host's atom with one or two known bonds changed, r²SCAN's mean miss was 0.63 eV, or 56% of the measured shifts' mean size (59% in HSE06 and 52% in PBEsol). Of the 34 that were measured at 0.3 eV or more, it gave 33 the right sign and 1 almost no shift, but it gave the smaller shift of Si–H in silicon the wrong sign. All are lines of O, C, Si, Ge or As, so no metal's line was checked, and none was measured at a lone defect in a bulk crystal. They are of the same bond at a surface, at an interface or in a film, where its strain, screening and charge differ. Our shift was too large in 13 of the 14 where our defect was charged (mostly O–H), and too small in 15 of the 22 where it was neutral. On 6 shifts between two forms of a guest, mostly in heavily doped or implanted samples, r²SCAN's mean miss was 2.55 eV (89%), with every sign right. Most of that miss is from two shifts in SiO₂ between forms of opposite charge, which it made about 2.5 times too large.", "known_error": "In our tests in r²SCAN, a cell about twice as large moved 35 shifts at 16 charged defects by a mean 0.02 eV (1.5% of their mean size) and at most 0.08, and 12 shifts at 6 neutral ones by a mean 0.04 eV (6%) and at most 0.15, at a deep defect in silicon. A cutoff of 600 eV with harder PAW files for the light elements moved 20 shifts by a mean 0.01 eV (0.7%). Like atoms' core levels in the perfect cells differ by up to 0.04 eV, and mostly by under 0.01, so a shift of under 0.1 eV means little. Searching 61 defects again, with three times the random moves, found a lower state at 7 of their 183 stable charges (4%).", "notes": ["A list of an atom's neighbours stops at twelve or fourteen, and may skip mere contacts, so more atoms can lie within its range of lengths.", "In our tests on a few gas molecules, the frozen core of this PAW file for Si made Si 2p shifts about 10% larger than all-electron ΔSCF's in PySCF with bonds to F or Cl, and about 20% with bonds to O."], "lines": [{"line": "N 1s", "atom": "N1", "which": "the defect's own N", "neighbours_in_r²SCAN": "1 F at 1.45 Å and 2 Si at 1.71 Å", "Bader_charge_in_r²SCAN_e": -1.21, "against": "the line of N_O(-1) in the same crystal", "shift_eV": {"r²SCAN": 5.64, "HSE06": 5.82, "PBEsol": 5.39}, "agreement_between_methods": "The three methods agree on the sign. They span 0.43 eV, or 8% of their mean size.", "parts_in_r²SCAN_eV": {"initial_state": 5.24, "screening": 0.4}, "alignment_and_images_included_in_r²SCAN_eV": 0.77, "reference_sites_in_r²SCAN": [{"neighbours": "2 Si at 1.62 Å", "Bader_charge_e": -2.23}]}, {"line": "F 1s", "atom": "F2", "which": "the defect's own F", "neighbours_in_r²SCAN": "1 N at 1.45 Å", "Bader_charge_in_r²SCAN_e": -0.4, "against": "the line of F_O(+1) in the same crystal", "shift_eV": {"r²SCAN": -3.95, "HSE06": -3.86, "PBEsol": -3.76}, "agreement_between_methods": "The three methods agree on the sign. They span 0.19 eV, or 5% of their mean size.", "parts_in_r²SCAN_eV": {"initial_state": -3.11, "screening": -0.84}, "alignment_and_images_included_in_r²SCAN_eV": -0.7, "reference_sites_in_r²SCAN": [{"neighbours": "2 Si at 1.74 to 1.77 Å", "Bader_charge_e": -0.88}]}, {"line": "Si 2p", "atom": "Si4", "which": "the Si whose bonds the defect changes most, or one of several such, which is on or near a site of its own, 1.7 Å from the nearest part of the defect", "neighbours_in_r²SCAN": "3 O at 1.61 Å and 1 N at 1.71 Å", "Bader_charge_in_r²SCAN_e": 3.2, "against": "the line of Si in the perfect crystal", "shift_eV": {"r²SCAN": -0.25, "HSE06": -0.22, "PBEsol": -0.24}, "agreement_between_methods": "The three methods agree on the sign. They span 0.03 eV, or 13% of their mean size.", "parts_in_r²SCAN_eV": {"initial_state": -0.11, "screening": -0.14}, "alignment_and_images_included_in_r²SCAN_eV": 0.03, "reference_sites_in_r²SCAN": [{"neighbours": "4 O at 1.61 to 1.62 Å", "Bader_charge_e": 3.23}]}], "structure_in_r²SCAN": {"shape": "One N lies on a 2-fold site of O, with 1 F at 1.45 Å and 2 Si at 1.71 Å. One F lies between the sites, with 1 N at 1.45 Å, 4 Si at 2.48 to 3.01 Å and 7 O at 2.49 to 2.97 Å. Those two atoms are 1.45 Å apart.", "largest_force_eV_per_Å": 0.02, "triplet_above_the_closed_shell_at_this_structure_and_k_point_eV": 3.6, "nearest_and_most_shifted_atoms": {"columns": "atom, x, y and z (Å from the defect's middle), Bader charge (e), and initial-state shift (eV; F 1s, N 1s, O 1s and Si 2p) from its own site in the perfect crystal, or for one of the defect's own atoms from its reference", "rows": ["N1 0.677 -0.082 -0.240 -1.21 +5.24", "F2 -0.677 0.082 0.240 -0.40 -3.11", "Si3 0.543 -1.338 -1.393 +3.21 -0.10", "Si4 1.680 1.080 0.523 +3.20 -0.11", "O5 -2.664 0.355 1.719 -1.61 -0.07", "O6 -2.597 1.662 -0.635 -1.61 -0.10", "O7 2.679 1.612 -0.620 -1.61 +0.01", "O8 2.026 -1.584 -1.964 -1.61 +0.18", "O9 0.725 2.236 1.104 -1.61 +0.07", "O10 -0.450 -0.852 -2.568 -1.62 +0.01", "Si11 -2.027 -1.013 2.306 +3.23 +0.01", "O12 -0.062 -2.652 -0.684 -1.62 +0.05", "O13 -1.963 -2.150 1.153 -1.61 -0.07", "O14 2.549 0.446 1.727 -1.62 +0.03", "O15 -0.558 -0.750 2.928 -1.61 -0.04", "Si16 -3.526 1.009 0.515 +3.23 -0.03", "O17 -2.978 -1.550 3.503 -1.61 -0.11"]}, "references": {"F_O(+1)": "One F lies on a 2-fold site of O, with 2 Si at 1.74 to 1.77 Å.", "N_O(-1)": "One N lies on a 2-fold site of O, with 2 Si at 1.62 Å."}, "primitive_cell_Å": ["4.9192 0.0000 0.0000", "-2.4596 4.2602 0.0000", "0.0000 0.0000 5.4160"], "supercell_matrix": [[-2, 1, 0], [-2, -3, 0], [2, 1, 2]], "nearest_image_Å": 13}, "run_times": ["r²SCAN relaxation in VASP, with core levels and a triplet's single point, 3 runs (144 to 145 atoms): 820 to 1,890 s each on 16 vCPUs (AMD EPYC).", "r²SCAN relaxation of the perfect cell in VASP, with core levels and Bader charges (144 atoms): 271 s on 16 vCPUs (Intel Xeon).", "r²SCAN single point in VASP, and its Bader charges in critic2, 4 runs (144 to 145 atoms): 145 to 199 s each on 16 vCPUs (AMD EPYC).", "r²SCAN single points without a core hole and with each, in VASP, from a semilocal warm-up, 5 runs (144 to 145 atoms): 193 to 431 s each on 16 vCPUs (AMD EPYC, Intel Xeon).", "HSE06 single point without a core hole, in VASP, from a semilocal warm-up, 4 runs (144 to 145 atoms): 331 to 627 s each on 16 vCPUs (AMD EPYC).", "HSE06 single point with a core hole, in VASP, from a semilocal warm-up, 7 runs (144 to 145 atoms): 411 to 1,044 s each on 16 vCPUs (AMD EPYC, Intel Xeon).", "PBEsol single points without a core hole and with each, in VASP, from a semilocal warm-up, 5 runs (144 to 145 atoms): 118 to 418 s each on 16 vCPUs (AMD EPYC, Intel Xeon).", "PBEsol single point without a core hole, in VASP, from a semilocal warm-up (144 atoms): 74 s on 16 vCPUs (Intel Xeon)."]}